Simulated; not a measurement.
{"formula": "Hf3O3N2", "space_group": "Cm", "property": "refractive index and optical absorption", "method": {"name": "r²SCAN by independent particles, moved to HSE06's gap, without excitons, local fields, phonons or spin–orbit coupling", "program": "dft", "known_error": "In our tests on 54 crystals with direct gaps over 1.2 eV, it missed the refractive index measured below the gap by 3% on average, while Abbe numbers were about a quarter too high, and absorption near the edge was often only half the measured."}, "notes": ["Coordinates of k are in the reciprocal axes of the conventional cell.", "The remaining notes are on the crystal's structure and ground state.", "The gap in r²SCAN is typically 20 to 30% too narrow, by our tests."], "caution": "The crystal's structure or ground state is in some doubt; see the notes after the results.", "values": {"refractive_index_at_long_wavelengths": 2.19, "electronic_permittivity": 4.81, "refractive_index_at_589_nm": 2.25, "refractive_index_at_589_nm_by_polarisation": {"at 6° from a": 2.17, "nearly perpendicular to the ab plane": 2.24, "along b": 2.34}, "birefringence_at_long_wavelengths": 0.146, "birefringence_at_589_nm": 0.175, "abbe_number": 28, "onset_of_direct_absorption_at_1_per_μm_eV": 4.64, "onset_above_band_gap_eV": 0.21, "onset_of_direct_absorption_at_10_per_μm_eV": 4.68, "direct_absorption_at_589_nm_per_μm": 0, "efficiency_of_an_ideal_solar_cell_0.5_μm_thick_by_direct_absorption_percent": 0.0}, "structure": {"cell": {"a": 10.465, "b": 4.037, "c": 10.541, "beta": 90.37}, "sites": [["Hf", "2a", 0, 0, 0], ["Hf", "2a", 0.0023, 0, 0.3781], ["Hf", "2a", 0.0527, 0, 0.6809], ["Hf", "2a", 0.6685, 0, 0.1891], ["Hf", "2a", 0.7135, 0, 0.5004], ["Hf", "2a", 0.7164, 0, 0.8716], ["O", "2a", 0.1076, 0, 0.1846], ["O", "2a", 0.1689, 0, 0.866], ["O", "2a", 0.8147, 0, 0.3211], ["O", "2a", 0.8191, 0, 0.0563], ["O", "2a", 0.9043, 0, 0.5531], ["O", "2a", 0.9083, 0, 0.8248], ["N", "2a", 0.1591, 0, 0.5114], ["N", "2a", 0.5566, 0, 0.3553], ["N", "2a", 0.5621, 0, 0.0102], ["N", "2a", 0.6225, 0, 0.6931]], "relaxed_in": "r²SCAN", "starting_structure": "a calculated one from the Alexandria database"}, "ground_state": {"method": "r²SCAN", "program": "dft", "energy_above_hull_meV_per_atom": 20, "magnetic_order": "none"}, "notes_on_the_results": {"notes": ["Every transition is moved up by 0.84 eV, which makes the least direct gap 4.64 eV, as in HSE06. The band gap in HSE06 is 4.43 eV, and without phonons nothing is absorbed between the two.", "The transition across r²SCAN's least direct gap, at a point near k = (0.58, 0, 0.06), is allowed: its Kane energy 2|p|²/m is 2.12 eV, as a mean over polarisations. Another strong transition lies only 0.04 eV higher, and isn't counted.", "Some polarisation reaches 1 per μm at 4.64 eV, and at 5.18 eV all of them do, a spread of 0.54 eV. The first polarisation lies along b and the last at 9° from a, 90° apart.", "Up to 12 eV, the mean ε₂, smoothed, has peaks of 2.2 at 4.8 eV, 6.1 at 7.6 eV and 5.5 at 10.9 eV.", "The onsets share the error of HSE06's gap. In our tests on crystals other than halides to which it gave 4 to 6 eV, HSE06 missed 14 measured band gaps by 0.4 eV on average, nearly always too narrow, and 28 edges of absorption by as much, either way.", "The remaining notes are on the crystal's structure and ground state.", "The crystal lies 20 meV per atom above another structure of this formula, one from our own calculations in space group Cmc2_1."]}, "run_times": {"this_property": ["HSE06 single point with band energies (16 atoms, 24 k-points, bands at 3 k-points): 78 s on 16 vCPUs (AMD EPYC).", "r²SCAN single point with independent-particle optics, 2 runs (16 atoms, 80 k-points): 49 s (1 k-point for the optics, 58 empty bands) and 11 min (79 empty bands) on 4 vCPUs (AMD EPYC).", "Together these used 70 vCPU-minutes."]}}